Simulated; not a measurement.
{"formula": "Ag3PuCl6", "space_group": "R-3", "property": "effective masses", "method": {"name": "r²SCAN+rVV10 without spin–orbit coupling or phonons, as the bare bands' conductivity masses, averaged over each edge's carriers at 300 K", "program": "The DFT code and BoltzTraP2 26.3.1"}, "notes": ["A carrier's mass is the harmonic mean over directions.", "The distance to the next band is the least at one k-point, among the states within 0.1 eV of the edge.", "The masses are averaged over magnetic domains.", "A density-of-states mass is that of one band with both spins which would hold as many carriers.", "The moments are held in their order, which a real crystal may have lost at 300 K. Another order, even of nearly the same energy, can halve or double a heavy mass.", "Values are capped at 50 mₑ. A heavier mass is only rough, and the interpolation's noise can make it far too light.", "In reality an actinide's 5f bands are much changed by spin–orbit coupling and by correlation, which are left out, so the figures for any edge that is made of them are only a rough guide.", "Coordinates of k are in the reciprocal axes of the conventional cell.", "The remaining notes are on the crystal's structure and ground state.", "A partly filled 5f shell has several states in r²SCAN, and a calculation can end in one that is up to 0.1 eV per atom above the lowest, with another gap and another ranking of the magnetic orders.", "r²SCAN puts the filled 5f levels of plutonium too high and the empty ones too low, so the real gap may be much wider than r²SCAN's, as it was by 1.5 to 2 eV in our tests of three dioxides.", "With spin–orbit coupling a gap in r²SCAN+rVV10 is usually too narrow, so it needn't be nearer the real one than the gap without.", "r²SCAN+rVV10 can choose the wrong magnetic order, or give one to a crystal that really has none."], "caution": "Some of these results are doubtful; see the notes after them.", "values": {"electron_mass_mₑ": 30, "electron_masses_by_direction_mₑ": {"in the ab plane": 34, "along c": 24}, "electron_density_of_states_mass_mₑ": 13, "effective_density_of_conduction_states_at_300_K_per_cm3": 1.2e+21, "conduction_bottom_at": "zone-boundary point k = (0.5, 0, 0.5)", "distance_to_the_next_conduction_band_of_its_spin_eV": 0.0, "distance_to_the_conduction_bottom_of_the_other_spin_eV": 1.23, "hole_mass_mₑ": "over 50", "hole_masses_by_direction_mₑ": {"in the ab plane": "over 50", "along c": "over 50"}, "hole_density_of_states_mass_mₑ": 20, "effective_density_of_valence_states_at_300_K_per_cm3": 2.2e+21, "valence_top_at": "zone-boundary point k = (0.5, 0, 0.5)", "distance_to_the_next_valence_band_of_its_spin_eV": 0.13, "distance_to_the_valence_top_of_the_other_spin_eV": 1.17}, "structure": {"cell": {"a": 6.757, "c": 19.259}, "sites": [["Ag", "3a", 0, 0, 0], ["Ag", "6c", 0, 0, 0.3154], ["Pu", "3b", 0, 0, 0.5], ["Cl", "18f", 0.0126, 0.3261, 0.5861]], "relaxed_in": "r²SCAN+rVV10", "starting_structure": "a calculated one from the Alexandria database"}, "ground_state": {"method": "r²SCAN+rVV10", "program": "dft", "energy_above_hull_meV_per_atom": 52, "magnetic_order": "ferromagnetic", "kind_of_order_is_decided_in_this_method": false}, "notes_on_the_results": {"notes": ["Holes, whose edge lies at the zone-boundary point k = (0.5, 0, 0.5): 340 mₑ in the ab plane and 290 along c, with a harmonic mean of 320. Their density-of-states mass, that of one band with both spins which would hold as many carriers as all their valleys do, is 19.8 mₑ. At the edge's own wavevector, the next band of its spin lies 0.13 eV lower. Among the states within 0.1 eV of the edge, that vertical distance is no smaller. The other spin's edge lies about 1.17 eV lower.", "The gap of these bands, 1.04 eV, is well under HSE06's, 3.36, so their edges may be other states than the real ones, or have other shapes.", "The remaining notes are on the crystal's structure and ground state.", "The ground state's moments on plutonium are the spins alone, without the orbital moments that spin–orbit coupling brings. The real moments on plutonium, and their order, may be quite different, or they may vanish.", "The magnetic order is undecided, since the lowest states are too close to rank with confidence.", "A distortion to a lower symmetry strains the crystal by up to 0.5% and shifts atoms by up to 0.01 Å, which is averaged out in the structure that is given."], "on_the_method": {"known_error": "We have no test on magnets or on bands as narrow as its electrons' and holes', whose masses depend strongly on the functional, and whose real carriers often hop as small polarons."}}, "run_times": {"this_property": ["r²SCAN+rVV10 single point with band energies, 5 runs (10 atoms, 168 k-points, spin-polarised): from 89 s (bands at 1 k-point) to 3.7 min (bands at 320 k-points) on 16 vCPUs (Intel Xeon), summing to 12 min.", "BoltzTraP2, band interpolation and Boltzmann transport (10 atoms, 5 bands, 145 irreducible k-points): 3 s on 4 vCPUs (AMD EPYC).", "Together these used 3.1 vCPU-hours."]}}